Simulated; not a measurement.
{"formula": "C6H12MnN8O4", "space_group": "P-1", "property": "effective masses", "method": {"name": "r²SCAN+rVV10 without spin–orbit coupling or phonons, as the bare bands' conductivity masses, averaged over each edge's carriers at 300 K", "program": "The DFT code and BoltzTraP2 26.3.1", "known_error": "We have no test on magnets or on bands as narrow as its holes', whose masses depend strongly on the functional, and whose real carriers often hop as small polarons."}, "notes": ["A carrier's mass is the harmonic mean over directions.", "The distance to the next band is the least at one k-point, among the states within 0.1 eV of the edge.", "The moments are held in their order, which a real crystal may have lost at 300 K. Another order, even of nearly the same energy, can halve or double a heavy mass.", "Values are capped at 50 mₑ. A heavier mass is only rough, and the interpolation's noise can make it far too light.", "The remaining notes are on the crystal's structure and ground state.", "r²SCAN makes azides too stable beside N₂. So an azide can seem stable though the real one would release energy by giving off N₂.", "Without a U, the gap in r²SCAN+rVV10 of a compound with moments on an open d shell can be several times too narrow.", "r²SCAN+rVV10 can choose the wrong magnetic order, or give one to a crystal that really has none."], "caution": "Some of these results are doubtful; see the notes after them.", "values": {"electron_mass_mₑ": 1.9, "electron_masses_by_direction_mₑ": {"at 8° from [01−1]": 0.99, "at 8° from the normal to the bc plane": 1.8, "at 6° from [011]": "over 50"}, "electron_density_of_states_mass_mₑ": 3.6, "effective_density_of_conduction_states_at_300_K_per_cm3": 1.7e+20, "distance_to_the_next_conduction_band_of_its_spin_eV": 0.09, "hole_mass_mₑ": 9.2, "hole_masses_by_direction_mₑ": {"at 12° from [110]": 5.7, "at 14° from [1−10]": 7.5, "at 7° from the normal to the ab plane": "over 50"}, "hole_density_of_states_mass_mₑ": 5.6, "effective_density_of_valence_states_at_300_K_per_cm3": 3.3e+20, "distance_to_the_next_valence_band_of_its_spin_eV": 0.2}, "structure": {"cell": {"a": 5.418, "b": 8.188, "c": 7.5, "alpha": 62.84, "beta": 88.95, "gamma": 87.11}, "sites": [["Mn", "1a", 0, 0, 0], ["C", "2i", 0.1612, 0.5067, 0.3516], ["C", "2i", 0.212, 0.3966, 0.5508], ["C", "2i", 0.3227, 0.5142, 0.1875], ["O", "2i", 0.1075, 0.2774, 0.8844], ["O", "2i", 0.2807, 0.9152, 0.2263], ["N", "2i", 0.0543, 0.388, 0.697], ["N", "2i", 0.1647, 0.7962, 0.6227], ["N", "2i", 0.2099, 0.8784, 0.7086], ["N", "2i", 0.2562, 0.9608, 0.7983], ["H", "2i", 0.3828, 0.6537, 0.0966], ["H", "2i", 0.2322, 0.8823, 0.3655], ["H", "2i", 0.2205, 0.4749, 0.0896], ["H", "2i", 0.3778, 0.3088, 0.602], ["H", "2i", 0.4413, -0.0262, 0.2049], ["H", "2i", 0.4841, 0.421, 0.2489]], "relaxed_in": "r²SCAN+rVV10", "starting_structure": "a measured one from the Crystallography Open Database"}, "ground_state": {"method": "r²SCAN+rVV10", "program": "dft", "energy_above_hull_meV_per_atom": 356, "magnetic_order": "antiferromagnetic"}, "notes_on_the_results": {"notes": ["Electrons: 0.99 mₑ at 8° from [01−1], 1.84 at 8° from the normal to the bc plane and 230 at 6° from [011], with a harmonic mean of 1.92. Their density-of-states mass, with all bands and valleys, is 3.62 mₑ. At the edge's own wavevector, the next band of its spin lies 0.26 eV higher. Among the states within 0.1 eV of the edge, that vertical distance falls to about 0.09 eV.", "Holes: 5.73 mₑ at 12° from [110], 7.48 at 14° from [1−10] and 53 at 7° from the normal to the ab plane, with a harmonic mean of 9.17. Their density-of-states mass, with all bands and valleys, is 5.60 mₑ. At the edge's own wavevector, the next band of its spin lies 0.26 eV lower. Among the states within 0.1 eV of the edge, that vertical distance falls to about 0.20 eV.", "The gap of these bands, 1.14 eV, is well under HSE06's, 2.10, so their edges may be other states than the real ones, or have other shapes.", "The magnetic cell is twice as large as the crystal's primitive cell. That folds the bands, so the next band can be the same one, brought from another wavevector.", "The remaining notes are on the crystal's structure and ground state.", "The crystal's relaxation moved far from the starting structure.", "Its volume ends 5% smaller than in the measured structure from which it began. The calculation leaves out thermal and zero-point expansion."]}, "run_times": {"this_property": ["r²SCAN+rVV10 single point with band energies, 6 runs (62 atoms, 80 k-points, spin-polarised): from 39 s (bands at 1 k-point) to 2.4 min (bands at 320 k-points) on 16 vCPUs (AMD EPYC), summing to 11 min.", "BoltzTraP2, band interpolation and Boltzmann transport (62 atoms, 8 bands, 562 irreducible k-points): 7 s on 4 vCPUs (AMD EPYC).", "Together these used 2.9 vCPU-hours."]}}